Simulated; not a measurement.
{"formula": "FeCoP2", "space_group": "Pmn2_1", "property": "plasma frequency and Fermi velocity", "method": {"name": "r²SCAN", "program": "The DFT code and BoltzTraP2 26.3.1", "known_error": "In our tests on 28 metals, its plasma frequencies missed the measured ones by 13% in the median and were mostly too high, most of all in the magnets Fe and FeSn, at 1.7 and 2.6 times the measured."}, "notes": ["BoltzTraP2 interpolated the bands from 378 irreducible k-points. The sums over the Fermi surface are at 300 K, without spin–orbit coupling. The plasma frequency is Drude's, unscreened. All electrons are taken to have one mean free path λ, which isn't calculated. Correlations that make electrons heavier are left out.", "The remaining notes are on the crystal's structure and ground state.", "r²SCAN puts the magnetic metals Cr, Fe and Co too low in energy beside many of their compounds, so one that has been made can seem unstable, most of all where that element is among its competing phases."], "values": {"plasma_frequency_eV": 3.13, "rms_fermi_velocity_1e5_m_per_s": 4.16, "resistivity_times_mean_free_path_1e-16_ohm_m2": 21.3, "lowest_plasma_frequency_eV": 2.41, "highest_plasma_frequency_eV": 3.87, "resistivity_times_mean_free_path_along_best_axis_1e-16_ohm_m2": 12.7, "resistivity_times_mean_free_path_along_worst_axis_1e-16_ohm_m2": 39.7}, "structure": {"cell": {"a": 3.211, "b": 4.989, "c": 5.571}, "sites": [["Fe", "2a", 0, 0.2517, 0], ["Co", "2a", 0, 0.7517, 0.0959], ["P", "2a", 0, 0.0599, 0.3746], ["P", "2a", 0, 0.5609, 0.7194]], "relaxed_in": "r²SCAN", "starting_structure": "a calculated one from the Open Quantum Materials Database"}, "ground_state": {"method": "r²SCAN", "program": "dft", "energy_above_hull_meV_per_atom": 1, "magnetic_order": "none"}, "notes_on_the_results": {"notes": ["The plasma frequency is 3.87 eV along a, 2.92 along c and 2.41 along b, with a root mean square of 3.13. On their own k-mesh, these sums have 0.24 states per eV and atom at the Fermi level.", "The resistivity times λ is 12.7 × 10⁻¹⁶ Ω m² along a, 27.2 along c and 39.7 along b, with a harmonic mean of 21.3."]}, "run_times": {"this_property": ["r²SCAN single point with band energies (8 atoms, 504 k-points, bands at 156 k-points): 22 s on 4 vCPUs (AMD EPYC).", "r²SCAN single point with band energies, 2 runs (8 atoms, 504 k-points): 11 s (bands at 320 k-points) and 16 s (bands at 378 k-points) on 16 vCPUs (AMD EPYC).", "BoltzTraP2, band interpolation and Boltzmann transport, 2 runs (8 atoms, 3 bands): 4 s (156 irreducible k-points) and 4 s (378 irreducible k-points) on 4 vCPUs (AMD EPYC).", "Together these used 9.2 vCPU-minutes."]}}